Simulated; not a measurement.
{"formula": "GeSi", "space_group": "F-43m", "property": "a dopant's or impurity's charge states, levels and formation energy", "of": {"defect": "Cu on Ge's site"}, "series": ["Guests on Ge's site in GeSi (F-43m)", "Cu on Ge's site in different crystals"], "results": {"r²SCAN": {"method": {"name": "r²SCAN supercell at one k-point, searched from several starting structures in PBEsol, corrected for its size, and set against HSE06's band edges, with the energies of the states that are stable or nearly so from a larger supercell of 128 atoms at four k-points", "program": "VASP 6.6.1 for the supercells and the alignment of the band edges, and our DFT code for the host's permittivities, gap in HSE06 and competing phases, with our own scripts for the search, the relaxations and the size correction", "known_error": "As it's run here, against 45 measured levels of 3d metals on a site (19 in Si or Ge), this method was 0.21 eV off on average, or 17% of the gap (101% at worst), and mostly too high, where guessing mid-gap is 24% off. Any that it didn't find in the gap (8) count as at its edge. That missed our pass mark, since it often mistook the change from one guest to another. As it's run here, 30 levels of 3d metals were 0.19 eV from measured ones on average, or 22% of their mean depth, and mostly too high. Any that it didn't find in the gap (1) count as at its edge. The tests of the method as it's run here weren't blind: the calculation, and our rules for which values count, were refined after results on those cases had been seen, though nothing was fitted to them. With earlier builds and no larger supercell, a blind test passed our mark on 28 levels of Ti to Cu, nearly all in tetrahedral semiconductors, whose depths were 0.18 eV from measured ones on average (21% of the mean depth), though both in gaps of over 3.5 eV were 0.8 eV too high. Localised holes have come out as much as 0.8 eV too deep, which for Zn in Ga₂O₃ was 108% of the measured depth. Formation energies were checked only for 8 interstitial 3d metals in Si, and were 0.43 eV (16%) from measured ones on average, and mostly too low.", "formation_energies": "They are VASP's, all shifted by under 0.01 eV, which is our DFT code's difference from it on single points at a charge of −1, each with its own elements. That is because VASP's PAW files here are lighter."}, "values": {"host_band_gap_in_HSE06_eV": 1.09, "stable_charges": [0, -1, -2], "further_charges_may_be_stable": true, "transition_levels": [{"charges": "0/-1", "above_valence_band_eV": 0.16, "below_conduction_band_eV": 0.94, "kind": "probably a shallow acceptor"}, {"charges": "-1/-2", "above_valence_band_eV": null, "below_conduction_band_eV": null}], "formation_energy_with_fermi_level_at_valence_band_top_eV": {"0": 2.44, "-1": 2.6, "-2": 3.35, "-3": 4.53}, "formation_energy_with_fermi_level_in_mid_gap_eV": 2.05, "growth_for_these_energies": {"favours_the_defect": "most", "chemical_potentials_from_elements_at_0_K_eV": {"Cu": -0.1, "Ge": 0.0}, "in_equilibrium_with": ["the phases into which the crystal would decompose, in its place", "elemental Ge", "elemental Si", "solid Cu₄Si from our own calculations"]}, "unpaired_electrons": {"0": 1, "-1": 0, "-2": 1}}, "bader_charges": {"method": "Bader's partition of r²SCAN's density in our DFT code, on VASP's structures and spins, in units of e. They are usually much smaller than formal charges.", "by_the_cell's_charge": {"0": {"guest": -0.39, "atom_that_it_replaces": -0.35, "nearest_neighbours": [{"element": "Si", "count": 4, "mean_charge": 0.38, "in_the_perfect_crystal": 0.35}]}, "−1": {"guest": -0.43, "atom_that_it_replaces": -0.35, "nearest_neighbours": [{"element": "Si", "count": 4, "mean_charge": 0.4, "in_the_perfect_crystal": 0.35}]}}}, "second_code": {"method": "Our DFT code repeated the stable states in r²SCAN as single points on VASP's structures and spins, with its own PAW files and its own energies of the elements. It then searched each for a lower electronic state, with the spin free and the atoms held. The structures, the band edges, any change in a larger supercell and any hydrogen-like estimate are taken from the first calculation, so those aren't checked. For a localised carrier only the closed shell at its structure was repeated, since its energy is taken from that.", "levels_above_valence_band": {"(0/−1)": {"VASP_eV": 0.16, "dft_eV": 0.15, "difference_as_percent_of_the_gap": -0.5}}, "formation_energy_from_the_elements_in_mid_gap": {"VASP_eV": 1.95, "dft_eV": 1.95, "difference_as_percent": 0.0}, "search_by_charge": {"0": "It found no state more than 0.05 eV lower.", "−1": "It found no state more than 0.05 eV lower."}}}, "HSE06": {"method": {"name": "HSE06 supercell at one k-point, with the atoms relaxed from where r²SCAN left them after a search in PBEsol, and corrected for its size, with r²SCAN's changes of energy in a larger supercell of 128 atoms at four k-points", "program": "Our DFT code, after the semilocal runs in VASP 6.6.1, with our own scripts for the search, the relaxations and the size correction", "known_error": "As it's run here, against 45 measured levels of 3d metals on a site (19 in Si or Ge), this method was 0.18 eV off on average, or 16% of the gap (101% at worst), where guessing mid-gap is 24% off. Any that it didn't find in the gap (7) count as at its edge. That missed our pass mark, since it often mistook the change from one guest to another. As it's run here, 30 levels of 3d metals were 0.18 eV from measured ones on average, or 21% of their mean depth. Any that it didn't find in the gap (5) count as at its edge. The tests of the method as it's run here weren't blind: the calculation, and our rules for which values count, were refined after results on those cases had been seen, though nothing was fitted to them. It usually binds a localised hole less deeply than the study in r²SCAN does."}, "values": {"host_band_gap_eV": 1.09, "stable_charges": [0, -1, -2], "further_charges_may_be_stable": true, "transition_levels": [{"charges": "0/-1", "above_valence_band_eV": 0.28, "below_conduction_band_eV": 0.81, "doubt": "Its hole may be widely spread, which in so small a cell makes it too deep"}, {"charges": "-1/-2", "above_valence_band_eV": 0.66, "below_conduction_band_eV": 0.43}], "capture_of_a_carrier": {"charge_before": -2, "captures": "hole", "zero_phonon_line_eV": 0.66, "relaxation_energy_eV": 0.12, "mean_phonon_energy_meV": 36, "huang_rhys_factor": 3.2, "classical_barrier_to_nonradiative_capture_eV": 0.63, "emission_peak_if_radiative_eV": 0.54, "emission_width_at_300_K_eV": 0.2}}}, "DD-RSH-CAM": {"method": {"name": "DD-RSH-CAM supercell at one k-point, with the atoms relaxed from where r²SCAN left them after a search in PBEsol, and corrected for its size, with r²SCAN's changes of energy in a larger supercell of 128 atoms at four k-points", "program": "Our DFT code, after the semilocal runs in VASP 6.6.1, with our own scripts for the search, the relaxations and the size correction", "known_error": "As it's run here, against 42 measured levels of 3d metals on a site (19 in Si or Ge), this method was 0.23 eV off on average, or 19% of the gap (89% at worst), where guessing mid-gap is 24% off. Any that it didn't find in the gap (7) count as at its edge. That missed our pass mark, since it often mistook the change from one guest to another. It gave no value for 3 more. As it's run here, 27 levels of 3d metals were 0.44 eV from measured ones on average, or 51% of their mean depth. We count that as a miss. Any that it didn't find in the gap (7) count as at its edge. It gave no value for 3 more, which may be the harder ones. The tests of the method as it's run here weren't blind: the calculation, and our rules for which values count, were refined after results on those cases had been seen, though nothing was fitted to them. Localised holes have come out over 1 eV too deep, which for Li in MgO is over 150% of the measured depth."}, "values": {"host_band_gap_eV": 1.01, "stable_charges": [1, 0, -1, -2], "transition_levels": [{"charges": "+1/0", "above_valence_band_eV": 0.1, "below_conduction_band_eV": 0.91}, {"charges": "0/-1", "above_valence_band_eV": 0.33, "below_conduction_band_eV": 0.68}, {"charges": "-1/-2", "above_valence_band_eV": 0.68, "below_conduction_band_eV": 0.33}], "capture_of_a_carrier": {"charge_before": 0, "captures": "electron", "zero_phonon_line_eV": 0.68, "relaxation_energy_eV": 0.18, "mean_phonon_energy_meV": 31, "huang_rhys_factor": 5.6, "classical_barrier_to_nonradiative_capture_eV": 0.35, "emission_peak_if_radiative_eV": 0.5, "emission_width_at_300_K_eV": 0.24}}}}, "agreement": "The functionals r²SCAN, HSE06 and DD-RSH-CAM agree that this defect can turn negative (an acceptor level), but not on whether it can also turn positive (a donor level): in r²SCAN and HSE06 it is stable at a charge of 0, −1 and −2; in DD-RSH-CAM at +1, 0, −1 and −2. A level counts here however deep it is, and needn't dope the crystal. In r²SCAN and HSE06 a state at a disputed charge isn't counted, so that difference may not be real. Further charges may be stable in r²SCAN and HSE06. Of the levels that can be compared, (0/−1) differs most: r²SCAN, HSE06 and DD-RSH-CAM put it 15%, 26% and 33% of the way up their gaps, and differ by 18% of the gap. Levels that aren't settled in r²SCAN are left out of this comparison, and may differ more. These results aren't independent: the hybrids start from r²SCAN's structures and spins, or from each other's, and try no other charge, and r²SCAN takes HSE06's band edges.", "formation_energy_from_the_elements_in_mid_gap": {"about": "The guest comes from its element at 0 K, and any atom that it replaces returns to its own, so no compound limits their chemical potentials. The Fermi level is in the middle of HSE06's gap, and each method has its own lowest charge there. The elements have r²SCAN's structures and magnetic orders in each method, but for weak moments and moves worth under 0.05 eV, and any change that r²SCAN found in a larger supercell is added in each. Unless it's noted otherwise, the r²SCAN and rev-vdW-DF2 values are VASP's, shifted by our DFT code's difference from it on single points in r²SCAN. The HSE06 value comes from the same code and supercells as its levels, with no dispersion forces. The rev-vdW-DF2 value comes from single points in VASP on r²SCAN's structures and spins, at each charge within 0.5 eV of the lowest in r²SCAN. HSE06's and rev-vdW-DF2's formation energies haven't been checked against measurements.", "r²SCAN": {"program": "VASP, shifted towards our DFT code", "charge": -1, "energy_eV": 1.95}, "HSE06": {"program": "our DFT code", "charge": -1, "energy_eV": 2.28, "by_charge_with_fermi_level_at_valence_band_top_eV": {"0": 2.54, "−1": 2.83, "−2": 3.48}}, "rev-vdW-DF2": {"program": "VASP, shifted towards our DFT code", "charge": -1, "energy_eV": 1.52}, "agreement": {"on_the_sign": "they agree", "spread_eV": 0.76, "spread_as_percent_of_the_mean_size": 40}}, "explaining_quantities": {"about": "These are for the first supercell, and the charges that came out stable, except those whose energy is only an estimate. Each functional relaxes from the last one's structure, and stops once it's predicted to gain under 8 meV more (16 in r²SCAN, after its first step), so distances may be a few hundredths of an Å off its own minimum, or still the last one's. One k-point can split bonds that should be equal, by as much as 6% for a soft centre in a narrow gap, and so a splitting of that size doesn't show a real distortion. A guest's move off its site may be false too. Orbitals are Kohn–Sham ones at the supercell's one k-point, which misses the band edges, and count from that functional's own valence-band top with no correction for the cell's charge, so they aren't transition levels. The nearest atoms needn't all be bonded.", "host_band_edges_on_r²SCAN's_structure_with_the_mean_potentials_aligned": {"r²SCAN": {"valence_band_top_eV": 0.0, "conduction_band_bottom_eV": 0.78}, "HSE06": {"valence_band_top_eV": -0.21, "conduction_band_bottom_eV": 0.89}}, "host_static_permittivity_in_r²SCAN_principal_values": [13.0, 13.0, 13.0], "r²SCAN": {"moments_and_shares": "within VASP's atomic spheres", "nearest_atoms_of_the_replaced_atom_Å": {"Si": [2.4, 2.4, 2.41, 2.4]}, "by_charge": {"0": {"no_atom_moved_in_this_functional": true, "nearest_atoms_Å": {"Si": [2.23, 2.24, 2.31, 2.31]}, "guest_off_its_site_Å": 0.08, "largest_move_of_a_host_atom_Å": 0.16, "the_cell's_moment_μB": 1, "moment_on_the_guest_μB": 0.15, "highest_filled_orbital": {"eV": -0.22, "percent_on_the_guest": 23}, "lowest_empty_orbital": {"eV": 0.09, "percent_on_the_guest": 26}}, "-1": {"nearest_atoms_Å": {"Si": [2.23, 2.23, 2.28, 2.28]}, "guest_off_its_site_Å": 0.05, "largest_move_of_a_host_atom_Å": 0.2, "the_cell's_moment_μB": 0, "highest_filled_orbital": {"eV": -0.14, "percent_on_the_guest": 24}, "lowest_empty_orbital": {"eV": 0.53, "percent_on_the_guest": 20}}, "-2": {"nearest_atoms_Å": {"Si": [2.22, 2.23, 2.26, 2.26]}, "guest_off_its_site_Å": 0.02, "largest_move_of_a_host_atom_Å": 0.17, "percent_of_the_trapped_carrier_on_the_guest": 25}}}, "HSE06": {"moments_and_shares": "Hirshfeld's and Voronoi's, in our DFT code", "nearest_atoms_of_the_replaced_atom_Å": {"Si": [2.4, 2.4, 2.41, 2.4]}, "by_charge": {"+1": {"is_settled": false, "nearest_atoms_Å": {"Si": [2.29, 2.31, 2.44, 2.44]}, "guest_off_its_site_Å": 0.14, "largest_move_of_a_host_atom_Å": 0.21, "the_cell's_moment_μB": 0, "highest_filled_orbital": {"eV": -0.55, "percent_on_the_guest": 6}, "lowest_empty_orbital": {"eV": 0.38, "percent_on_the_guest": 18}}, "0": {"nearest_atoms_Å": {"Si": [2.27, 2.29, 2.37, 2.38]}, "guest_off_its_site_Å": 0.1, "largest_move_of_a_host_atom_Å": 0.13, "the_cell's_moment_μB": 1, "moment_on_the_guest_μB": 0.21, "highest_filled_orbital": {"eV": -0.26, "percent_on_the_guest": 16}, "lowest_empty_orbital": {"eV": 0.45, "percent_on_the_guest": 19}}, "-1": {"nearest_atoms_Å": {"Si": [2.24, 2.25, 2.3, 2.3]}, "guest_off_its_site_Å": 0.05, "largest_move_of_a_host_atom_Å": 0.21, "the_cell's_moment_μB": 0, "highest_filled_orbital": {"eV": -0.23, "percent_on_the_guest": 16}, "lowest_empty_orbital": {"eV": 0.82, "percent_on_the_guest": 15}}, "-2": {"nearest_atoms_Å": {"Si": [2.23, 2.24, 2.27, 2.27]}, "guest_off_its_site_Å": 0.02, "largest_move_of_a_host_atom_Å": 0.17, "the_cell's_moment_μB": 1, "moment_on_the_guest_μB": 0.18, "highest_filled_orbital": {"eV": 0.28, "percent_on_the_guest": 12}, "lowest_empty_orbital": {"eV": 1.01, "percent_on_the_guest": 18}}}}, "DD-RSH-CAM": {"moments_and_shares": "Hirshfeld's and Voronoi's, in our DFT code", "nearest_atoms_of_the_replaced_atom_Å": {"Si": [2.4, 2.4, 2.41, 2.4]}, "by_charge": {"+1": {"nearest_atoms_Å": {"Si": [2.31, 2.33, 2.45, 2.46]}, "guest_off_its_site_Å": 0.12, "largest_move_of_a_host_atom_Å": 0.2, "the_cell's_moment_μB": 0, "highest_filled_orbital": {"eV": -0.53, "percent_on_the_guest": 6}, "lowest_empty_orbital": {"eV": 0.41, "percent_on_the_guest": 16}}, "0": {"nearest_atoms_Å": {"Si": [2.28, 2.3, 2.39, 2.39]}, "guest_off_its_site_Å": 0.07, "largest_move_of_a_host_atom_Å": 0.12, "the_cell's_moment_μB": 1, "moment_on_the_guest_μB": 0.19, "highest_filled_orbital": {"eV": -0.2, "percent_on_the_guest": 15}, "lowest_empty_orbital": {"eV": 0.47, "percent_on_the_guest": 17}}, "-1": {"nearest_atoms_Å": {"Si": [2.25, 2.25, 2.3, 2.3]}, "guest_off_its_site_Å": 0.04, "largest_move_of_a_host_atom_Å": 0.2, "the_cell's_moment_μB": 0, "highest_filled_orbital": {"eV": -0.17, "percent_on_the_guest": 15}, "lowest_empty_orbital": {"eV": 0.83, "percent_on_the_guest": 13}}, "-2": {"nearest_atoms_Å": {"Si": [2.24, 2.24, 2.27, 2.28]}, "guest_off_its_site_Å": 0.01, "largest_move_of_a_host_atom_Å": 0.17, "the_cell's_moment_μB": 1, "moment_on_the_guest_μB": 0.17, "highest_filled_orbital": {"eV": 0.29, "percent_on_the_guest": 11}, "lowest_empty_orbital": {"eV": 1.01, "percent_on_the_guest": 15}}}}}, "structure": {"host": {"relaxed_in": "r²SCAN", "relaxed_by": "our DFT code", "cell": {"a": 5.547}, "sites": [["Ge", "4a", 0, 0, 0], ["Si", "4c", 0.25, 0.25, 0.25]], "starting_structure": "a calculated one from the Materials Project"}, "defect_in_r²SCAN": {"supercell_vectors_Å": [[-8.32, 0.0, 8.32], [0.0, 8.32, 8.32], [-8.32, 8.32, 0.0]], "the_16_nearest_atoms_from_the_guest_by_charge_Å": {"0": [["Si", -1.34, 1.17, -1.35], ["Si", 1.35, 1.16, 1.36], ["Si", -1.3, -1.39, 1.32], ["Si", 1.31, -1.39, -1.3], ["Ge", 2.75, 2.67, 0.04], ["Ge", -2.75, 2.67, -0.05], ["Ge", -0.05, 2.67, -2.76], ["Ge", 0.04, 2.67, 2.76], ["Ge", -2.75, -0.04, 2.75], ["Ge", 2.75, -0.04, -2.75], ["Ge", -2.75, -2.8, 0.01], ["Ge", 0.02, -2.8, -2.75], ["Ge", 2.75, -2.8, -0.02], ["Ge", -2.78, -0.05, -2.78], ["Ge", -0.02, -2.8, 2.76], ["Ge", 2.79, -0.05, 2.79]], "-1": [["Si", 1.29, 1.27, 1.31], ["Si", -1.3, 1.26, -1.31], ["Si", 1.23, -1.44, -1.26], ["Si", -1.25, -1.44, 1.25], ["Ge", 2.69, -0.04, -2.71], ["Ge", -2.71, -0.04, 2.7], ["Ge", 2.74, 2.73, 0.04], ["Ge", 2.73, 0.02, 2.75], ["Ge", -2.76, 2.72, -0.04], ["Ge", -0.05, 2.73, -2.76], ["Ge", 0.03, 2.74, 2.76], ["Ge", -2.75, 0.01, -2.75], ["Ge", 2.74, -2.81, -0.02], ["Ge", -2.76, -2.81, 0.0], ["Ge", -0.02, -2.82, 2.75], ["Ge", -0.01, -2.82, -2.77]], "-2": [["Si", -1.28, 1.28, -1.28], ["Si", 1.28, 1.29, 1.29], ["Si", 1.27, -1.36, -1.28], ["Si", -1.27, -1.36, 1.27], ["Ge", -2.73, -0.04, 2.73], ["Ge", 2.73, -0.04, -2.73], ["Ge", 2.74, 0.04, 2.73], ["Ge", -2.74, 0.04, -2.74], ["Ge", -2.75, 2.74, -0.04], ["Ge", -0.04, 2.74, -2.75], ["Ge", 2.75, 2.74, 0.04], ["Ge", 0.04, 2.74, 2.75], ["Ge", 2.74, -2.78, -0.04], ["Ge", -0.03, -2.78, 2.75], ["Ge", -2.75, -2.78, 0.03], ["Ge", 0.03, -2.79, -2.75]]}}}, "notes": {"on all the methods": ["Charges from +1 to −3 were calculated, in a supercell of 54 atoms whose images lie 11.8 Å apart. There, at one mean-value k-point, away from Γ, VASP relaxed 36 defect structures with PBEsol, and then, with r²SCAN, the best at each charge that the defect held. A relaxation stops, often at its first step in the second functional, once it is predicted to gain under 4 meV more in the first or 8 meV in the second (16 after its first step), and that gain is counted. One that runs out of steps may have up to 50 meV left. The size correction (after Kumagai and Oba) uses a static permittivity of 13.0. Of the structures in PBEsol, 20 began from random distortions, at charges of +1, 0, −1, −2 and −3. Where PBEsol left other forms near the best there, the lowest few were relaxed in r²SCAN too. That stage found no clearly lower state that is counted.", "Only the nearest neighbours are listed, so longer bonds may be left out.", "Every value leaves out spin–orbit coupling, which in r²SCAN narrows the host's gap by 0.06 eV (7%).", "The host was relaxed with its symmetry kept. On a coarser k-mesh that both codes took, VASP's gap with the supercell's PAW files differs from our DFT code's in HSE06 by +0.009 eV (+0.9%), and in DD-RSH-CAM by +0.058 eV (+5.8%). The conduction-band bottom is set by our DFT code's gap, so depths below it from VASP's cells would change by as much against VASP's own.", "DD-RSH-CAM's share of exact exchange comes from the electronic permittivity in r²SCAN, and wasn't made self-consistent. Fitted to the screening in the random-phase approximation on r²SCAN's bands, its inverse range is 1.22 Å⁻¹.", "The search can still miss a lower structure. In 91 settled defects of a random sample, twelve further random starting structures at each charge that they held lowered the least energy at some Fermi level by over 0.1 eV in 11, in r²SCAN's first supercell. The median of those falls was 0.4 eV (17% of the gap), and the largest 1.9 eV. Counting unstable charges too, 27 of 424 states fell by over 0.1 eV. This record's values include no such further random structures.", "To scale any error here, 0.1 eV is 9.1% of this crystal's gap in HSE06. The tests and other runs of ours that the methods' notes cite mostly used earlier builds of the programs."], "on r²SCAN": ["Aligned by the mean electrostatic potential, HSE06's valence-band top lies 0.21 eV below r²SCAN's, and its conduction-band bottom 0.11 eV above r²SCAN's, whose gap is 0.78 eV with the supercell's settings. Unless it is said below, a deep level stays put while those edges move, so its depth changes by that edge's shift.", "With r²SCAN, VASP also relaxed the states that are stable or nearly so in a larger supercell, of 128 atoms whose images lie 15.7 Å apart, and corrected them likewise. That changed their energies by +0.16 eV at +1, +0.27 eV at 0, +0.35 eV at −1, +0.19 eV at −2, +0.15 eV at −2 with the hole trapped and +0.03 eV at −3. In that cell they and the perfect crystal were last relaxed with four k-points in place of one, which by itself changed their energies by up to 0.11 eV, except that a state with a trapped or a widely spread carrier kept one, and takes that change from a state without it. The results include those changes, while the structures and the relaxation that follows a capture are the first cell's. Any other charge takes the change of the nearest one that was repeated without a trapped carrier. Counting from the valence-band top, the first cell alone gave (0/−1) at 0.08 eV; (−1/−2) at 0.95 eV. A still larger cell might move the formation energy by up to as much again, either way.", "Where one more hole or electron leaves the structure and the other spins much as they were, the number of such carriers that are taken to move with their band edge grows by at most one, and beyond the stable charges it doesn't fall. ", "The level (−1/−2) isn't settled, since if the localised hole comes out too deep, it comes out too near the valence band. The crossing (−1/−3) doesn't depend on that, and lies 0.97 eV above the valence-band top. At a charge of 0 the hole has a wide orbital made of the band's own states, so that hole's energy is counted from the valence-band top, and moves with it from r²SCAN to HSE06.", "At a charge of −3, it has 4 Si at 2.20 Å, where Ge had 4 Si at 2.40 Å. At a charge of −1, it has 4 Si at 2.23 to 2.28 Å, where Ge had 4 Si at 2.40 Å. At a charge of 0, with one unpaired electron, it has 4 Si at 2.23 to 2.31 Å, where Ge had 4 Si at 2.40 Å. At a charge of −2 the defect has the localised hole. 25% of its orbital is on one Cu, with 23% in all on two Si and 14% in all on two Ge nearby. The Cu's 4 bonds to Si, of 2.20 Å, lengthen by between 0.02 and 0.06 Å.", "These energies put the crystal 14 meV per atom above its competing phases of other formulas, which is within the functional's error, so it is taken as level with them, which narrows the chemical potentials' range or fixes them.", "The following capture's numbers are only for information, and aren't settled, since a carrier has a wide orbital, which so small a cell confines. At a charge of 0 the defect can capture an electron from the conduction-band bottom, which frees 0.94 eV. The atoms then move, by 2.3 amu^½ Å in mass-weighted distance, and give 0.15 eV to phonons, so the emission peaks at 0.79 eV. By the forces that set off that motion, the phonons' mean energy is 30 meV, and so the Huang–Rhys factor is 4.8. That makes the band 0.16 eV wide at half its height in the cold, and 0.22 eV at 300 K. The two states' parabolas cross 1.1 eV up, which is the classical barrier to capture without light. Any error in HSE06's gap passes into these energies.", "Where Cu has a partly filled d or f shell, its levels are less sure, since r²SCAN misplaces such a shell.", "These further numbers aren't settled. A state at a charge of +1 isn't counted, since this method can't put a further, loosely held hole on the same footing as the trapped first one. If it is counted, then by r²SCAN's own states, at +1, 0, −1, −2 and −3, without the trapped one, (+1/0) lies 0.12 eV above the valence-band top. A carrier in a wide orbital is counted from its band edge there, and moves with it from r²SCAN to HSE06. The energy of so spread a hole depends on the cell. At its one k-point, the perfect crystal's highest filled level lies 0.18 eV below the valence-band top.", "These numbers aren't settled, and are only for information. Counted from the valence-band top, the runs put the level (−1/−2) at 0.76 eV.", "The level (0/−1) is probably shallow, since nearly all of its depth is the correction for the cell's size. In GaN, two holes that spread as far over their neighbours as this one still came out about 0.2 eV too deep, or 6% of its gap, in the larger supercell.", "The chemical potentials rest on energies at 0 K in r²SCAN, by our DFT code, of the elements, the host and any competing phases, each relaxed within its symmetry and searched for lower magnetic states in small cells. Those phases were picked from lists of known and predicted crystals by earlier calculations and learned potentials' estimates, so one may have been missed. Unmeasured cells that seem to be only the host with a little of the guest weren't counted.", "The potentials depend on a compound of which our lists have no measured structure. If it isn't really so stable, the defect would usually cost less."], "on HSE06": ["Our DFT code then relaxed the perfect cell and seven of the defect's structures in HSE06, on the same lattice. The perfect cell's atoms hardly moved. The valence-band top is the perfect cell's highest level, moved by HSE06's step from its k-point to the true top, and the gap of 1.1 eV is HSE06's by our DFT code.", "A carrier is widely spread in the hybrid. In so small a cell such a hole's exchange with itself and the size correction tend to make its level too deep, and it may really be shallow. The levels beside a charge of +1 aren't settled.", "A charge of +1 isn't counted, since its last carriers are probably the band's own, which only so small a cell holds near the defect.", "At each structure's end our DFT code searched for a lower electronic state, with the net spin free. The atoms were held in that search, so it can miss a state that is lower only once they have moved. For the states that count it found none more than 0.03 eV lower.", "With r²SCAN, VASP also relaxed the states that are stable or nearly so in a larger supercell, of 128 atoms whose images lie 15.7 Å apart, and corrected them likewise. That changed their energies by +0.16 eV at +1, +0.27 eV at 0, +0.35 eV at −1, +0.15 eV at −2 and +0.03 eV at −3. In that cell they and the perfect crystal were last relaxed with four k-points in place of one, which by itself changed their energies by up to 0.11 eV, except that a state with a trapped or a widely spread carrier kept one, and takes that change from a state without it. HSE06 wasn't run in that cell, and its energies at those charges are given the same changes. Any other charge takes the change of the nearest one that was repeated without a trapped carrier. Where its own hole is spread and not trapped, that state takes the change of the one without it.", "As the Fermi level rises through the gap, the defect's charge seems to go from +1 to 0, then −1, then −2. (+1/0) isn't settled, and came out 0.05 eV above the valence-band top and 1.05 eV below the conduction-band bottom. (0/−1) lies 0.28 eV above the valence-band top and 0.81 eV below the conduction-band bottom. (−1/−2) lies 0.66 eV above the valence-band top and 0.43 eV below the conduction-band bottom.", "Counting from the valence-band top, the study from r²SCAN's energies, in the same gap, has (0/−1) at 0.16 eV; (−1/−2) unsettled at 0.76 eV. That study's energy at a charge of −2 isn't plain r²SCAN's, whose self-interaction tends to spread a carrier. The trapped hole's energy is taken from its orbital, as calculated in the same structure without that carrier.", "At a charge of −2, with one unpaired electron and 50% of the atoms' spin on one Cu and two Si, it has 4 Si at 2.23 to 2.27 Å, where Ge had 4 Si at 2.40 Å. At a charge of −1, it has 4 Si at 2.24 to 2.30 Å, where Ge had 4 Si at 2.40 Å. At a charge of 0, with one unpaired electron and 56% of the atoms' spin on one Cu and three Si, it has 4 Si at 2.27 to 2.38 Å, where Ge had 4 Si at 2.40 Å. At a charge of +1, it has 4 Si at 2.29 to 2.44 Å, where Ge had 4 Si at 2.40 Å.", "The defect's own relaxation in HSE06 gained 0.04 eV at +1, 0.06 eV at 0, 0.02 eV at −1, 0.01 eV at −2 and 0.01 eV at −3. At a charge of +1 and 0 a carrier has a wide orbital, which in so small a cell gains up to 0.11 eV too much by exchange with itself, so it may be bound that much less. With self-interaction taken out, the study in r²SCAN traps a hole 1.18 eV from the valence-band top, at a charge of −2. Methods can differ by half an eV or more on such a carrier, even on one structure.", "At a charge of −2 the defect can capture a hole from the valence-band top, which frees 0.66 eV. The atoms then move, by 1.4 amu^½ Å in mass-weighted distance, and give 0.12 eV to phonons, so the emission peaks at 0.54 eV. By the forces that set off that motion, the phonons' mean energy is 36 meV, and so the Huang–Rhys factor is 3.2. That makes the band 0.15 eV wide at half its height in the cold, and 0.20 eV at 300 K. The two states' parabolas cross 0.63 eV up, which is the classical barrier to capture without light. Any error in HSE06's gap passes into these energies. Stiff modes rule the phonons' mean energy, so the Huang–Rhys factor is a lower bound. This isn't the light of a transition within Cu's own d or f shells, which wasn't calculated. This hybrid's light, as it's calculated here, wasn't checked against measurement. This capture's relaxation rests on one k-point in the first supercell, and has no usable check on more. ", "Where Cu has a partly filled d or f shell, its levels are less sure, since its starting structures and spins come from semilocal functionals, and a hybrid too can misplace such a shell."], "on DD-RSH-CAM": ["Our DFT code then relaxed the perfect cell and seven of the defect's structures in DD-RSH-CAM, on the same lattice. The perfect cell's atoms hardly moved. The valence-band top is the perfect cell's highest level, moved by DD-RSH-CAM's step from its k-point to the true top, and the gap of 1.0 eV is DD-RSH-CAM's by our DFT code. DD-RSH-CAM's share of exact exchange falls from 100% at short range to 8% at long range, which is the inverse of the crystal's electronic permittivity, and is half way between at 0.4 Å.", "At each structure's end our DFT code searched for a lower electronic state, with the net spin free. The atoms were held in that search, so it can miss a state that is lower only once they have moved. For the states that count it found none more than 0.03 eV lower.", "With r²SCAN, VASP also relaxed the states that are stable or nearly so in a larger supercell, of 128 atoms whose images lie 15.7 Å apart, and corrected them likewise. That changed their energies by +0.16 eV at +1, +0.27 eV at 0, +0.35 eV at −1, +0.15 eV at −2 and +0.03 eV at −3. In that cell they and the perfect crystal were last relaxed with four k-points in place of one, which by itself changed their energies by up to 0.11 eV, except that a state with a trapped or a widely spread carrier kept one, and takes that change from a state without it. DD-RSH-CAM wasn't run in that cell, and its energies at those charges are given the same changes. Any other charge takes the change of the nearest one that was repeated without a trapped carrier. Where its own hole is spread and not trapped, that state takes the change of the one without it.", "As the Fermi level rises through the gap, the defect's charge goes from +1 to 0, then −1, then −2. (+1/0) lies 0.10 eV above the valence-band top and 0.91 eV below the conduction-band bottom. (0/−1) lies 0.33 eV above the valence-band top and 0.68 eV below the conduction-band bottom. (−1/−2) lies 0.68 eV above the valence-band top and 0.33 eV below the conduction-band bottom.", "Counting from the valence-band top, the study from r²SCAN's energies, in HSE06's gap of 1.1 eV, has (0/−1) at 0.16 eV; (−1/−2) unsettled at 0.76 eV. That puts (0/−1) 0.94 eV below HSE06's conduction-band bottom. That study's energy at a charge of −2 isn't plain r²SCAN's, whose self-interaction tends to spread a carrier. The trapped hole's energy is taken from its orbital, as calculated in the same structure without that carrier.", "At a charge of −2, with one unpaired electron and 49% of the atoms' spin on one Cu and two Si, it has 4 Si at 2.24 to 2.28 Å, where Ge had 4 Si at 2.40 Å. At a charge of −1, it has 4 Si at 2.25 to 2.30 Å, where Ge had 4 Si at 2.40 Å. At a charge of 0, with one unpaired electron and 55% of the atoms' spin on one Cu and three Si, it has 4 Si at 2.28 to 2.39 Å, where Ge had 4 Si at 2.40 Å. At a charge of +1, it has 4 Si at 2.31 to 2.46 Å, where Ge had 4 Si at 2.40 Å.", "The defect's own relaxation in DD-RSH-CAM gained 0.06 eV at +1, 0.07 eV at 0, 0.03 eV at −1, 0.02 eV at −2 and 0.03 eV at −3. With self-interaction taken out, the study in r²SCAN traps a hole 1.18 eV from the valence-band top, at a charge of −2. Methods can differ by half an eV or more on such a carrier, even on one structure.", "At a charge of 0 the defect can capture an electron from the conduction-band bottom, which frees 0.68 eV. The atoms then move, by 2.4 amu^½ Å in mass-weighted distance, and give 0.18 eV to phonons, so the emission peaks at 0.50 eV. By the forces that set off that motion, the phonons' mean energy is 31 meV, and so the Huang–Rhys factor is 5.6. That makes the band 0.18 eV wide at half its height in the cold, and 0.24 eV at 300 K. The two states' parabolas cross 0.35 eV up, which is the classical barrier to capture without light. Any error in DD-RSH-CAM's gap passes into these energies. Stiff modes rule the phonons' mean energy, so the Huang–Rhys factor is a lower bound. This isn't the light of a transition within Cu's own d or f shells, which wasn't calculated. This hybrid's light, as it's calculated here, wasn't checked against measurement. This capture's relaxation rests on one k-point in the first supercell, and has no usable check on more. ", "Where Cu has a partly filled d or f shell, its levels are less sure, since its starting structures and spins come from semilocal functionals, and a hybrid too can misplace such a shell.", "The charge 0 is stable by only 0.12 eV, which is within this method's error, so it may not be stable at all. The level (+1/0) lies so near the valence-band top that the charge +1 may not be stable."]}, "run_times": ["HSE06 single point, with a search for lower states, in our DFT code, 2 runs (54 atoms): 10 to 15 s each on one H200.", "HSE06 relaxation, with a search for lower states, in our DFT code, 6 runs (54 atoms): 13 to 48 s each on one H200.", "HSE06 band edges of the host in our DFT code (2 atoms): 5 s on 16 vCPUs (AMD EPYC).", "HSE06 relaxation, with a search for lower states, in our DFT code, 2 runs (54 atoms): 392 to 731 s each on 8 vCPUs (AMD EPYC, Intel Xeon).", "DD-RSH-CAM single point, with a search for lower states, in our DFT code (54 atoms): 24 s on one H200.", "DD-RSH-CAM relaxation, with a search for lower states, in our DFT code, 6 runs (54 atoms): 18 to 72 s each on one H200.", "DD-RSH-CAM band edges of the host in our DFT code (2 atoms): 8 s on 16 vCPUs (AMD EPYC).", "DD-RSH-CAM relaxation, with a search for lower states, in our DFT code, 2 runs (54 atoms): 395 to 2,211 s each on 8 vCPUs (AMD EPYC, Intel Xeon).", "DD-RSH-CAM single point, with a search for lower states, in our DFT code (54 atoms): 99 s on 8 vCPUs (AMD EPYC).", "HSE06 single point of a reference in our DFT code, 2 runs (1 to 2 atoms): 14 to 18 s each on 8 vCPUs (AMD EPYC).", "r²SCAN single point, with a search for lower states, in our DFT code, 4 runs (54 atoms): 36 to 140 s each on 8 vCPUs (AMD EPYC, Intel Xeon).", "r²SCAN single point of a reference in our DFT code, 2 runs (1 to 2 atoms): 3 to 4 s each on 8 vCPUs (AMD EPYC)."]}